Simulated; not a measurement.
{"what": "The passage of one Zn atom through monolayer 1H-NbS₂ with two S vacancies, one in each face and as close as they can be.", "series": ["Metals through monolayer 1H-NbS₂ with two S vacancies, one in each face and as close as they can be (the metal changes)", "Zn through openings in monolayer 1H-NbS₂ (the opening changes)", "Zn through sheets with two chalcogen vacancies, one in each face and as close as they can be (the sheet changes)"], "method": "Plane-wave PAW DFT in our DFT code, with a smooth cutoff about 360 eV, Gaussian smearing of 0.1 eV, a dipole correction and a search for lower electronic states at each minimum and top. Structures, and every value that names no other method, are from rev-vdW-DF2 on a shifted 2×2 k-mesh, at its own lattice constant. The values of r²SCAN+rVV10, RPBE are single points at those structures, and not their own minima or saddles. RPBE has no dispersion. In our tests r²SCAN+rVV10 made cells of this sheet magnetic with no guest, which is probably false and makes that method's values noisy. Each value under energies includes the change that rev-vdW-DF2 gave on a shifted 4×4 k-mesh. The periodic cell is neutral, with one guest, and the sheet free-standing, with no substrate, metal film or field. Energies are static, with no zero-point or thermal terms, and with collinear spin and no spin–orbit coupling.", "search": "The learned potential PET-MAD-S 1.6 proposed the structures: it dropped the atom on up to ten spots of each face (or of one, where they're alike) and put it at 16 random places in the sheet, all within 2.5 Å of the defect's middle, and relaxed 10 ways through, of which 2 had their minima relaxed in DFT. The minima and tops given here were then relaxed in rev-vdW-DF2, with every atom free and the cell fixed, the tops by a climbing elastic band. The atom was also dropped into the widest channel in rev-vdW-DF2 itself. The path is the lowest over all those hops, which may be joined through copies by symmetry. Hops that looked far lower than the highest weren't climbed. No path was tried on which the atom stays behind in place of one of the sheet's, so a lower route may exist.", "lab_check": "The barriers are unchecked, as we found no measured one for a metal's passage through a known opening. Against related measurements, mostly on supported sheets or bulk crystals, r²SCAN+rVV10 missed two of our marks. Taking a top under the free atom's energy plus 0.3 eV as passable, it gave 4 of 5 reported outcomes (3 of them inferred with DFT's help), but not the only one that was blocked, Au at bilayer silica. For K on graphene it gave a binding 46% (0.46 eV) stronger, and a height just over 7% lower, than those on graphite, against marks of 25% and 7%. It met our marks on 6 bond lengths in graphene's holes (1.2% off on average; 4 are EXAFS fits of N-doped carbon powders) and on adatoms' sites and magnetism (5 of 6 right, but not Co's site).", "known_errors": "The search can miss a lower path or minimum. A second one, with other random starts and twice the effort, moved 5 of 58 random cases' barriers by over 0.1 eV: one down by 0.4 eV (53%), and four up by 8 to 14%. Another learned potential led DFT to a barrier over 0.1 eV lower in 2 of 27 (by 4 to 5%), and to such a deeper minimum in 1 of 28 (by 7% of its binding). Cells about twice as large moved 10 barriers by 0.05 eV on average (1.5% of their mean, but 45% of the smallest), and their binding energies by up to 7%, though the cases that depend most on the k-mesh weren't among them. In 4 cases VASP, on the same structures, differed by up to 0.02 eV in the barrier (at most 8%) and up to 0.13 eV in the binding energy (29% of that one).", "definitions": "A minimum counts if the guest has pulled none of the sheet's atoms from its place and lies within 3.3 Å of the defect's axis, or else only where no other was found. A landing is the lowest such one that an atom dropped from that side relaxed into, which can lie within the sheet, or at which the proposed paths stopped at over 2.1 Å from the middle on that side, if the way from there has the same top. A barrier is the path's top over that landing, so it leaves out the energy to get away again afterwards. The binding energy is the free atom's and the empty sheet's, less that of the deepest minimum that counts, which needn't lie on the path. A height is over the sheet's middle plane, as that lies about the atom. The solid metal is hcp Zn.", "empty_sheet": {"cell": "Nb16S30", "unstrained_lattice_constant_A": 3.332, "faces_are_alike": true, "widest_straight_channel_radius_to_the_nuclei_A": 1.89, "cell_moment_muB": {"rev-vdW-DF2": 0.0, "r²SCAN+rVV10": 1.86, "RPBE": 0.6}, "work_function_of_the_upper_face_eV": 6.1, "about": "This is the lowest form that was found from starts near the plain cut. One whose atoms have hopped to other sites could be lower.", "largest_move_as_the_opening_relaxed_A": 0.08}, "free_atom_moment_muB": {"rev-vdW-DF2": 0.0, "r²SCAN+rVV10": 0.0, "RPBE": 0.0}, "energies": {"barrier_from_above_eV": {"rev-vdW-DF2": 1.76, "r²SCAN+rVV10": 1.77, "RPBE": 2.04}, "binding_energy_eV": {"rev-vdW-DF2": 1.53, "r²SCAN+rVV10": 1.86, "RPBE": 1.08}, "top_over_the_free_atom_eV": {"rev-vdW-DF2": 0.23, "r²SCAN+rVV10": -0.09, "RPBE": 0.95}, "deepest_minimum_over_the_solid_metal_eV": {"rev-vdW-DF2": -0.43}, "top_over_the_solid_metal_eV": {"rev-vdW-DF2": 1.33}, "deepest_minimum_over_an_adatom_on_the_perfect_sheet_eV": {"rev-vdW-DF2": -0.37, "r²SCAN+rVV10": -0.63, "RPBE": -0.47}, "top_over_an_adatom_on_the_perfect_sheet_eV": {"rev-vdW-DF2": 1.39, "r²SCAN+rVV10": 1.14, "RPBE": 1.57}}, "agreement": {"barrier_from_above": "The 3 functionals span 0.28 eV (16% of rev-vdW-DF2's value), and agree on the sign.", "binding_energy": "The 3 functionals span 0.78 eV (51% of rev-vdW-DF2's value), and agree on the sign.", "top_over_the_free_atom": "The 3 functionals span 1.04 eV (452% of rev-vdW-DF2's value), and differ in sign."}, "rates": {"about": "log₁₀ of the passages a second of an atom at the upper landing, by Arrhenius's law with an assumed, and not calculated, attempt frequency of 10¹³ per second. It leaves out getting away on the far side, and the atom's leaving by easier ways.", "at_100_C": {"rev-vdW-DF2": -10.8, "r²SCAN+rVV10": -10.9, "RPBE": -14.6, "spread_in_decades": 3.8}, "at_400_C": {"rev-vdW-DF2": -0.2, "r²SCAN+rVV10": -0.3, "RPBE": -2.3, "spread_in_decades": 2.1}}, "landing_from_above": {"height_A": 1.99, "nearest_neighbours_A": {"Nb": [2.82, 2.83, 2.84]}, "guest_hirshfeld_moment_muB": 0.0, "guest_bader_charge_e": 0.2, "largest_move_of_a_sheet_atom_A": 0.12, "cell_moment_muB": {"rev-vdW-DF2": 0.0, "r²SCAN+rVV10": 1.7, "RPBE": 0.51}, "work_function_of_the_upper_face_eV": 5.8}, "top_of_the_path": {"height_A": 0.11, "nearest_neighbours_A": {"Nb": [2.49, 2.53, 2.53]}, "guest_hirshfeld_moment_muB": 0.0, "guest_bader_charge_e": -0.19, "largest_move_of_a_sheet_atom_A": 0.96, "cell_moment_muB": {"rev-vdW-DF2": 0.0, "r²SCAN+rVV10": 2.73, "RPBE": 0.0}, "work_function_of_the_upper_face_eV": 5.92, "energy_of_bending_the_sheet_alone_eV": 1.35}, "path": {"about": "From above to below, in rev-vdW-DF2, without the finer mesh. Energies count from the landing from above, and the images' include the smearing's entropy.", "steps": [{"minimum_eV": 0.0, "height_A": 1.99, "nearest_neighbours_A": {"Nb": [2.82, 2.83, 2.84]}}, {"hop": "climbed", "top_eV": 1.77, "images_height_A": [1.99, 1.85, 1.45, 0.75, 0.11, -0.66, -1.43, -1.84, -1.99], "images_eV": [0.0, 0.09, 0.53, 1.38, 1.78, 1.38, 0.51, 0.11, 0.01], "images_cell_moment_muB": [0, 0, 0, 0, 0, 0, 0, 0, 0]}, {"minimum_eV": 0.0, "height_A": -1.99, "nearest_neighbours_A": {"Nb": [2.82, 2.83, 2.84]}}], "crosses_this_far_from_the_axis_A": 0.1}, "structures": {"about": "Cartesian positions in Å, from rev-vdW-DF2, of the guest and of 24 of the sheet's atoms about its way.", "cell": [[13.329, 0.0, 0.0], [-6.664, 11.543, 0.0], [0.0, 0.0, 17.0]], "empty": ["Nb -1.64 0.95 0.00", "Nb -3.34 3.89 0.00", "S -1.66 2.81 1.55", "S -1.66 2.81 -1.55", "Nb 1.71 -4.84 0.00", "Nb 0.00 -1.89 0.00", "S 1.60 -2.84 1.55", "S 1.60 -2.84 -1.55", "Nb 1.64 0.94 0.00", "S 3.26 0.03 1.55", "S 3.26 0.03 -1.55", "Nb -0.01 3.82 0.00", "S 1.65 2.81 1.55", "S 1.65 2.81 -1.55", "Nb 3.32 -1.92 0.00", "Nb 5.05 0.94 0.00", "Nb 3.34 3.89 0.00", "Nb -5.04 0.94 0.00", "S -3.26 0.03 1.55", "S -3.26 0.03 -1.55", "Nb -1.69 -4.84 0.00", "Nb -3.31 -1.91 0.00", "S -1.61 -2.84 1.55", "S -1.61 -2.84 -1.55"], "landing_from_above": ["Zn 0.02 -0.04 1.97", "Nb -1.70 0.98 -0.04", "Nb -3.33 3.81 0.01", "S -1.64 2.83 1.58", "S -1.66 2.84 -1.60", "Nb 1.63 -4.77 0.00", "Nb 0.00 -2.00 -0.06", "S 1.64 -2.83 1.58", "S 1.64 -2.86 -1.61", "Nb 1.71 0.99 -0.05", "S 3.27 0.00 1.58", "S 3.29 0.01 -1.60", "Nb 0.00 3.79 0.00", "S 1.64 2.83 1.58", "S 1.66 2.84 -1.60", "Nb 3.28 -1.90 0.00", "Nb 4.96 0.97 0.01", "Nb 3.33 3.81 0.00", "Nb -4.96 0.97 0.01", "S -3.27 0.00 1.58", "S -3.29 0.02 -1.60", "Nb -1.63 -4.77 0.00", "Nb -3.28 -1.90 0.00", "S -1.64 -2.84 1.58", "S -1.64 -2.86 -1.61"], "top_of_the_path": ["Zn -0.13 0.07 0.14", "Nb -2.24 1.29 0.67", "Nb -3.39 3.86 0.09", "S -1.61 3.18 1.88", "S -1.68 2.75 -1.32", "Nb 1.66 -4.83 -0.06", "Nb 0.04 -2.42 -0.26", "S 1.66 -2.83 1.48", "S 1.78 -2.97 -1.78", "Nb 2.11 1.17 -0.24", "S 3.29 -0.02 1.50", "S 3.45 -0.05 -1.77", "Nb 0.01 3.87 0.07", "S 1.72 2.85 1.53", "S 1.60 2.97 -1.70", "Nb 3.36 -1.94 -0.10", "Nb 5.01 0.98 -0.05", "Nb 3.37 3.83 -0.08", "Nb -5.04 1.00 0.10", "S -3.55 -0.20 1.88", "S -3.22 0.08 -1.32", "Nb -1.63 -4.83 -0.09", "Nb -3.34 -1.94 0.06", "S -1.61 -2.92 1.52", "S -1.78 -2.87 -1.71"]}, "run_times": ["relaxation with rev-vdW-DF2 in our DFT code (3 atoms): 11 s on 8 vCPUs (AMD EPYC).", "starting structures, relaxed by the learned potential PET-MAD-S 1.6 (46 atoms): 42 s on 4 vCPUs (AMD EPYC).", "rev-vdW-DF2 relaxations in our DFT code, with searches for lower electronic states, 18 runs (46 to 47 atoms): 75 to 338 s each on 16 vCPUs (AMD EPYC, Intel Xeon).", "a search for resting places and paths, by the learned potential PET-MAD-S 1.6 (47 atoms): 363 s on 8 vCPUs (AMD EPYC).", "rev-vdW-DF2 climbing elastic band in our DFT code, with a search for lower electronic states at its top, 2 runs (47 atoms): 473 to 492 s each on 16 vCPUs (Intel Xeon).", "single points in our DFT code, with searches for lower electronic states, by rev-vdW-DF2, r²SCAN+rVV10, RPBE, 4 runs (1 to 47 atoms): 28 to 2,471 s each on 16 vCPUs (AMD EPYC, Intel Xeon).", "single points in our DFT code, with searches for lower electronic states, by rev-vdW-DF2 (46 atoms): 89 s on 16 vCPUs (AMD EPYC).", "rev-vdW-DF2 relaxation of the solid metal in our DFT code (2 atoms): 35 s on 8 vCPUs (Intel Xeon)."]}